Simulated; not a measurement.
{"material": "NbAu₂ on ZnO(10-10)", "family": "contacts to zinc oxide and gallium oxide", "design": {"semiconductor": "ZnO", "face": "(10-10)", "contact": "NbAu2"}, "name": "NbAu₂ on ZnO(10-10)", "semiconductor": "ZnO", "semiconductor_face": "(10-10)", "contact": "NbAu2", "contact_structure": "relaxed from COD 1510446", "contact_space_group": "P6/mmm", "spin": "none, so any magnetic order is left out", "terminating_element": null, "segregated_element": null, "method": "Periodic cells of alternating semiconductor and contact, each with two interfaces and its own orientation of the contact, which takes the strain. The learned potential PET-MAD chose each cell's endings and arrangement. Our DFT code then relaxed all but the semiconductor's middle in r²SCAN (PAW, 480 eV). A barrier joins r²SCAN's Fermi level to the bulk's HSE06 band edges through the electrostatic potential in that middle, with spin–orbit coupling in the valence edge. It and the interface energy are means of the cell's two interfaces. The interface energy is against the bulk semiconductor and the strained contact, whose strain energy is the learned potential's, at the chemical potentials given, which are in the middle of any range that is left free, and against the pure element for any added atoms. That with no reservoir has each cell at the potentials that favour it least, of those that the two crystals allow. A relaxation has settled once its forces are under 0.12 eV/Å and the next step promises under 0.03 eV, or once they are under 0.35 eV/Å and two steps have gained under 0.03 eV.", "check_against_measurements": {"summary": "This method failed its comparison with measurements on such contacts. Against published electron barriers of 28 contacts on ZnO and β-Ga₂O₃, it was 0.57 eV off (root mean square), and 0.28 eV too low on average. The difference between two contacts was 0.75 eV off, which is worse than the 0.25 eV of predicting none, as it makes barriers vary with the metal far more than measured ones do. Compounds and interface energies are unchecked. That comparison came before the search was made to favour stoichiometric faces, and a rerun of most of its cases was still worse than predicting none. The calculated gaps of ZnO and β-Ga₂O₃ are only 2.50 and 4.19 eV, against a measured 3.35 (as quoted in Allen's thesis, University of Canterbury, 2008) and 4.88 (as quoted by Mock et al., Physical Review B 96, 245205, 2017), so hole barriers are probably too low. So these values are this method's, and aren't known to be a real contact's.", "properties": {}}, "notes": ["every interface is clean and at 0 K; the search lets the outer 3 to 4 Å of each crystal mix, which for a reactive metal can take up most or all of the contact, as that may be only 11 Å thick", "the search is short and can miss the lowest arrangement, and the barriers have no image lowering or band bending", "the k-mesh is shifted to leave out the zone's centre, so states at a band's very edge aren't sampled; a negative barrier means that the Fermi level lies in the band, and its size is rough", "VASP supplied the band edges' small steps from the k-mesh to the true extrema, and the spin–orbit shift", "in choosing the cells, any more or less O than a stoichiometric face has was priced at whichever end of the semiconductor's range of chemical potentials favours it least"], "caution": "Some of these results are doubtful; see the notes after them.", "electron_barrier_eV": -0.31, "hole_barrier_eV": 2.81, "hse06_band_gap_eV": 2.5, "interface_energy_J_per_m2": 0.25, "interface_energy_with_no_reservoir_J_per_m2": 0.97, "values_are": "means over the cells", "cells_without_a_result": 0, "barrier_standard_error_eV": 0.19, "barrier_standard_error_is": "from the 0.27 eV by which such a contact's cells usually scatter", "chemical_potentials_against_the_elements_eV": {"Zn": -1.64, "O": -1.64, "Nb": -0.25, "Au": -0.13}, "cells": [{"contact_face": "(10-10)", "contact_strains_percent": [2.9, -3.5], "area_angstrom2": 50.8, "formula": "Au24Nb14O51Zn50", "electron_barrier_eV": -0.23, "hole_barrier_eV": 2.73, "interface_energy_J_per_m2": 0.78, "rough_electron_barriers_at_the_semiconductors_upper_and_lower_faces_from_the_field_in_its_middle_eV": [-0.36, -0.1], "k_mesh": [6, 4, 1], "largest_force_eV_per_angstrom": 0.118, "relaxation_settled": true, "thickest_mixed_layer_angstrom": 0.0, "contact_atoms": 38, "contact_atoms_over_3.6_angstrom_from_the_semiconductors": 23, "structure_from_the_learned_potential": {"lattice_angstrom": [[0.0, 5.226, 0.0], [-9.716, 0.0, 0.0], [-3.051, -1.84, 36.98]], "species": ["Au", "Au", "Au", "Au", "Au", "Au", "Au", "Au", "Nb", "Nb", "Zn", "O", "Zn", "Zn", "O", "O", "O", "O", "Zn", "O", "Zn", "Zn", "O", "Zn", "O", "Zn", "O", "Zn", "O", "O", "Zn", "Zn", "O", "Zn", "O", "O", "O", "Zn", "Zn", "Zn", "Zn", "O", "Zn", "O", "Zn", "O", "Zn", "O", "Zn", "O", "Zn", "O", "Zn", "O", "Zn", "O", "Zn", "O", "Zn", "O", "Zn", "O", "Zn", "O", "Zn", "O", "Zn", "O", "Zn", "O", "Zn", "O", "Zn", "O", "Zn", "O", "Zn", "O", "Zn", "O", "Zn", "O", "Zn", "O", "Zn", "O", "Zn", "O", "Zn", "Zn", "Zn", "O", "O", "O", "O", "Zn", "O", "O", "Zn", "Zn", "Zn", "O", "Zn", "Zn", "O", "O", "O", "O", "O", "Zn", "Zn", "Nb", "Nb", "Nb", "Nb", "Au", "Au", "Au", "Au", "Au", "Au", "Au", "Au", "Nb", "Nb", "Nb", "Nb", "Au", "Au", "Au", "Au", "Au", "Au", "Au", "Au", "Nb", "Nb", "Nb", "Nb"], "cartesian_positions_angstrom": [[-7.194, 2.912, -16.002], [-4.529, 3.958, -15.875], [-9.229, 1.077, -15.808], [-2.027, 5.168, -15.654], [-5.769, 0.966, -14.777], [-2.818, 2.352, -14.378], [-9.6, 3.481, -14.368], [-6.221, 3.651, -13.562], [-3.667, 5.048, -13.262], [-0.343, 0.792, -13.245], [-8.188, 2.865, -12.259], [-1.857, 0.02, -12.24], [-1.576, 3.099, -12.256], [-4.428, 2.643, -12.122], [-8.662, 0.795, -12.055], [-4.558, 0.672, -11.879], [-8.105, 3.238, -10.343], [-1.604, 3.173, -10.294], [-8.138, 5.205, -10.264], [-4.811, 3.166, -10.24], [-1.658, 5.144, -10.11], [-4.882, 5.114, -10.092], [-6.532, 0.596, -9.371], [-6.487, 2.577, -9.385], [-0.029, 0.596, -9.329], [-9.693, 2.573, -9.347], [-3.246, 0.575, -9.261], [-3.204, 2.544, -9.282], [-6.482, 3.217, -7.528], [-9.709, 3.218, -7.503], [-6.499, 5.196, -7.451], [-9.716, 5.196, -7.427], [-3.227, 3.211, -7.453], [-3.242, 5.184, -7.364], [-4.887, 0.615, -6.542], [-8.101, 0.621, -6.542], [-1.609, 0.615, -6.523], [-8.088, 2.601, -6.539], [-4.876, 2.597, -6.539], [-1.598, 2.592, -6.519], [-4.862, -0.0, -4.647], [-4.86, 3.245, -4.69], [-1.617, -0.003, -4.636], [-1.617, 3.246, -4.678], [-8.097, 0.002, -4.65], [-8.096, 3.247, -4.692], [-6.478, 2.62, -3.74], [-6.478, 0.64, -3.74], [-3.239, 2.62, -3.74], [-3.239, 0.64, -3.74], [0.0, 2.62, -3.74], [0.0, 0.64, -3.74], [-3.239, 0.008, -1.87], [-3.239, 3.253, -1.87], [0.0, 0.008, -1.87], [0.0, 3.253, -1.87], [-6.478, 0.008, -1.87], [-6.478, 3.253, -1.87], [-4.858, 2.62, -0.935], [-4.858, 0.64, -0.935], [-1.619, 2.62, -0.935], [-1.619, 0.64, -0.935], [-8.097, 2.62, -0.935], [-8.097, 0.64, -0.935], [-1.619, 0.008, 0.935], [-1.619, 3.253, 0.935], [-8.097, 0.008, 0.935], [-8.097, 3.253, 0.935], [-4.858, 0.008, 0.935], [-4.858, 3.253, 0.935], [-3.239, 2.62, 1.87], [-3.239, 0.64, 1.87], [0.0, 2.62, 1.87], [0.0, 0.64, 1.87], [-6.478, 2.62, 1.87], [-6.478, 0.64, 1.87], [0.0, 0.008, 3.74], [0.0, 3.253, 3.74], [-6.478, 0.008, 3.74], [-6.478, 3.253, 3.74], [-3.239, 0.008, 3.74], [-3.239, 3.253, 3.74], [-1.619, 2.636, 4.704], [-1.615, 0.646, 4.7], [-8.108, 2.626, 4.655], [-8.107, 0.65, 4.653], [-4.848, 2.609, 4.631], [-4.853, 0.641, 4.634], [-4.788, 5.159, 6.433], [-8.195, 5.203, 6.464], [-1.593, 5.213, 6.529], [-4.78, 3.192, 6.542], [-8.173, 3.228, 6.584], [-1.613, 3.227, 6.654], [-6.478, 0.593, 7.218], [-6.466, 2.546, 7.266], [-3.24, 0.565, 7.446], [0.003, 0.645, 7.539], [-3.223, 2.53, 7.58], [-0.026, 2.627, 7.623], [-6.519, 5.064, 8.93], [-6.457, 3.116, 9.152], [-3.121, 5.058, 9.243], [-0.079, 0.124, 9.414], [-3.243, 3.13, 9.519], [-0.01, 3.335, 9.715], [-1.736, 0.986, 9.93], [-4.923, 0.3, 10.008], [-7.958, 0.46, 10.077], [-7.717, 2.419, 10.431], [-4.992, 3.181, 10.446], [-2.522, 2.092, 11.3], [-0.23, 3.44, 11.673], [-5.035, 0.769, 11.856], [-7.593, 4.878, 11.898], [-2.648, 4.725, 12.648], [-0.26, 0.851, 12.778], [-5.088, 3.425, 12.963], [-7.551, 2.21, 12.986], [-1.491, 2.815, 14.245], [-3.819, 1.425, 14.332], [-8.808, 4.164, 14.386], [-6.319, 0.194, 14.418], [-8.753, 1.511, 15.682], [-6.303, 2.788, 15.704], [-1.47, 0.199, 15.632], [-3.881, 4.093, 15.657], [-6.256, 0.131, 17.101], [-3.888, 1.509, 17.03], [-8.709, 4.092, 17.06], [-1.475, 2.844, 16.951], [-7.521, 2.104, 18.398], [-5.097, 3.403, 18.544], [-0.268, 0.863, 18.293], [-2.693, 4.752, 18.42], [-0.238, 3.5, 19.62], [-7.511, 4.751, 19.746], [-2.69, 2.121, 19.632], [-5.106, 0.779, 19.783]]}, "structure_relaxed_in_r2scan": {"lattice_angstrom": [[0.0, 5.226, 0.0], [-9.716, 0.0, 0.0], [-3.103, -1.884, 36.977]], "species": ["Au", "Au", "Au", "Au", "Au", "Au", "Au", "Au", "Nb", "Nb", "Zn", "O", "Zn", "Zn", "O", "O", "O", "O", "Zn", "O", "Zn", "Zn", "O", "Zn", "O", "Zn", "O", "Zn", "O", "O", "Zn", "Zn", "O", "Zn", "O", "O", "O", "Zn", "Zn", "Zn", "Zn", "O", "Zn", "O", "Zn", "O", "Zn", "O", "Zn", "O", "Zn", "O", "Zn", "O", "Zn", "O", "Zn", "O", "Zn", "O", "Zn", "O", "Zn", "O", "Zn", "O", "Zn", "O", "Zn", "O", "Zn", "O", "Zn", "O", "Zn", "O", "Zn", "O", "Zn", "O", "Zn", "O", "Zn", "O", "Zn", "O", "Zn", "O", "Zn", "Zn", "Zn", "O", "O", "O", "O", "Zn", "O", "O", "Zn", "Zn", "Zn", "O", "Zn", "Zn", "O", "O", "O", "O", "O", "Zn", "Zn", "Nb", "Nb", "Nb", "Nb", "Au", "Au", "Au", "Au", "Au", "Au", "Au", "Au", "Nb", "Nb", "Nb", "Nb", "Au", "Au", "Au", "Au", "Au", "Au", "Au", "Au", "Nb", "Nb", "Nb", "Nb"], "cartesian_positions_angstrom": [[-7.119, 2.894, -16.012], [-4.487, 4.007, -15.854], [-9.201, 1.143, -15.812], [-1.981, 5.214, -15.669], [-5.803, 0.938, -14.74], [-2.895, 2.316, -14.373], [-9.687, 3.491, -14.404], [-6.181, 3.605, -13.591], [-3.625, 4.988, -13.268], [-0.348, 0.83, -13.258], [-8.196, 2.891, -12.311], [-1.826, 0.022, -12.214], [-1.601, 3.11, -12.272], [-4.463, 2.609, -12.089], [-8.667, 0.826, -12.059], [-4.529, 0.647, -11.892], [-8.124, 3.26, -10.363], [-1.617, 3.184, -10.292], [-8.142, 5.227, -10.312], [-4.803, 3.173, -10.21], [-1.66, 5.16, -10.136], [-4.881, 5.127, -10.117], [-6.538, 0.608, -9.382], [-6.506, 2.594, -9.419], [-0.032, 0.604, -9.332], [-9.696, 2.582, -9.369], [-3.243, 0.582, -9.253], [-3.198, 2.551, -9.271], [-6.489, 3.223, -7.534], [-9.713, 3.221, -7.504], [-6.504, 5.204, -7.481], [-9.717, 5.199, -7.449], [-3.227, 3.217, -7.432], [-3.242, 5.189, -7.376], [-4.894, 0.618, -6.544], [-8.102, 0.623, -6.544], [-1.607, 0.617, -6.518], [-8.091, 2.604, -6.55], [-4.886, 2.601, -6.548], [-1.594, 2.593, -6.52], [-4.863, 0.0, -4.659], [-4.861, 3.245, -4.687], [-1.617, -0.003, -4.643], [-1.616, 3.246, -4.67], [-8.096, 0.002, -4.663], [-8.096, 3.246, -4.69], [-6.478, 2.62, -3.74], [-6.478, 0.64, -3.74], [-3.239, 2.62, -3.74], [-3.239, 0.64, -3.74], [0.0, 2.62, -3.74], [0.0, 0.64, -3.74], [-3.239, 0.008, -1.87], [-3.239, 3.253, -1.87], [0.0, 0.008, -1.87], [0.0, 3.253, -1.87], [-6.478, 0.008, -1.87], [-6.478, 3.253, -1.87], [-4.858, 2.62, -0.935], [-4.858, 0.64, -0.935], [-1.619, 2.62, -0.935], [-1.619, 0.64, -0.935], [-8.097, 2.62, -0.935], [-8.097, 0.64, -0.935], [-1.619, 0.008, 0.935], [-1.619, 3.253, 0.935], [-8.097, 0.008, 0.935], [-8.097, 3.253, 0.935], [-4.858, 0.008, 0.935], [-4.858, 3.253, 0.935], [-3.239, 2.62, 1.87], [-3.239, 0.64, 1.87], [0.0, 2.62, 1.87], [0.0, 0.64, 1.87], [-6.478, 2.62, 1.87], [-6.478, 0.64, 1.87], [0.0, 0.008, 3.74], [0.0, 3.253, 3.74], [-6.478, 0.008, 3.74], [-6.478, 3.253, 3.74], [-3.239, 0.008, 3.74], [-3.239, 3.253, 3.74], [-1.618, 2.637, 4.721], [-1.615, 0.647, 4.691], [-8.111, 2.627, 4.671], [-8.107, 0.653, 4.642], [-4.846, 2.612, 4.65], [-4.853, 0.644, 4.626], [-4.787, 5.163, 6.432], [-8.196, 5.201, 6.458], [-1.6, 5.219, 6.532], [-4.78, 3.197, 6.552], [-8.174, 3.228, 6.589], [-1.61, 3.233, 6.655], [-6.481, 0.599, 7.207], [-6.464, 2.551, 7.293], [-3.246, 0.575, 7.439], [0.004, 0.655, 7.516], [-3.216, 2.537, 7.616], [-0.031, 2.64, 7.663], [-6.522, 5.073, 8.922], [-6.458, 3.13, 9.179], [-3.127, 5.088, 9.255], [-0.093, 0.112, 9.384], [-3.239, 3.162, 9.521], [0.05, 3.333, 9.679], [-1.728, 0.998, 9.917], [-4.947, 0.375, 10.007], [-7.976, 0.445, 10.056], [-7.784, 2.401, 10.392], [-4.964, 3.247, 10.443], [-2.47, 2.082, 11.357], [-0.26, 3.446, 11.687], [-5.019, 0.796, 11.877], [-7.623, 4.859, 11.896], [-2.666, 4.736, 12.718], [-0.235, 0.848, 12.846], [-5.091, 3.441, 12.962], [-7.522, 2.203, 12.947], [-1.49, 2.811, 14.271], [-3.833, 1.455, 14.353], [-8.792, 4.122, 14.394], [-6.328, 0.195, 14.421], [-8.752, 1.497, 15.692], [-6.308, 2.794, 15.726], [-1.477, 0.196, 15.658], [-3.883, 4.102, 15.691], [-6.273, 0.151, 17.104], [-3.891, 1.51, 17.046], [-8.708, 4.092, 17.066], [-1.467, 2.842, 16.962], [-7.526, 2.112, 18.428], [-5.106, 3.415, 18.537], [-0.258, 0.865, 18.302], [-2.686, 4.756, 18.416], [-0.248, 3.493, 19.662], [-7.472, 4.755, 19.792], [-2.678, 2.142, 19.637], [-5.072, 0.792, 19.809]]}}, {"contact_face": "(10-10)", "contact_strains_percent": [4.2, -4.7], "area_angstrom2": 50.8, "formula": "Au24Nb14O52Zn48", "electron_barrier_eV": -0.39, "hole_barrier_eV": 2.89, "interface_energy_J_per_m2": -0.29, "rough_electron_barriers_at_the_semiconductors_upper_and_lower_faces_from_the_field_in_its_middle_eV": [-0.73, -0.06], "k_mesh": [6, 4, 1], "largest_force_eV_per_angstrom": 0.057, "relaxation_settled": true, "thickest_mixed_layer_angstrom": 1.4, "contact_atoms": 38, "contact_atoms_over_3.6_angstrom_from_the_semiconductors": 22, "structure_from_the_learned_potential": {"lattice_angstrom": [[0.0, 5.226, 0.0], [-9.716, 0.0, 0.0], [-1.352, 0.833, 36.867]], "species": ["Au", "Au", "Au", "Au", "Au", "Au", "Au", "Au", "Nb", "Nb", "O", "O", "Zn", "Zn", "Zn", "O", "O", "O", "O", "O", "Zn", "Zn", "Zn", "O", "O", "O", "Zn", "Zn", "Zn", "O", "O", "Zn", "Zn", "Zn", "O", "O", "O", "O", "Zn", "Zn", "Zn", "Zn", "O", "Zn", "O", "Zn", "O", "Zn", "O", "Zn", "O", "Zn", "O", "Zn", "O", "Zn", "O", "Zn", "O", "Zn", "O", "Zn", "O", "Zn", "O", "Zn", "O", "Zn", "O", "Zn", "O", "Zn", "O", "Zn", "O", "Zn", "O", "Zn", "O", "Zn", "O", "Zn", "O", "Zn", "O", "Zn", "O", "Zn", "O", "Zn", "Zn", "Zn", "O", "O", "O", "Zn", "O", "Zn", "O", "Zn", "O", "O", "O", "Nb", "Zn", "O", "Zn", "O", "O", "Zn", "Nb", "O", "Nb", "Nb", "Au", "Au", "Au", "Au", "Au", "Au", "Au", "Au", "Nb", "Nb", "Nb", "Nb", "Au", "Au", "Au", "Au", "Au", "Au", "Au", "Au", "Nb", "Nb", "Nb", "Nb"], "cartesian_positions_angstrom": [[-9.024, 1.205, -15.922], [-3.944, 1.2, -15.954], [-4.244, 3.804, -15.916], [-8.711, 3.807, -15.887], [-1.624, 3.657, -14.932], [-6.475, 1.307, -14.623], [-1.63, 1.041, -14.325], [-6.479, 3.932, -14.08], [-3.942, 5.164, -13.424], [-9.029, 5.17, -13.411], [-3.286, 3.704, -12.542], [-9.681, 3.704, -12.538], [-1.624, 2.484, -12.218], [-7.818, 2.793, -12.165], [-5.146, 2.792, -12.167], [-4.582, 0.917, -11.973], [-8.378, 0.918, -11.962], [-1.623, 3.067, -10.322], [-8.051, 3.245, -10.25], [-4.908, 3.244, -10.252], [-4.865, 5.197, -10.198], [-8.094, 5.197, -10.191], [-1.621, 4.961, -9.992], [-6.478, 0.623, -9.334], [-0.027, 0.557, -9.327], [-3.217, 0.556, -9.331], [-9.674, 2.533, -9.37], [-3.287, 2.532, -9.37], [-6.479, 2.598, -9.264], [-0.004, 3.201, -7.52], [-3.236, 3.2, -7.52], [-6.478, 5.209, -7.426], [-3.248, 5.176, -7.406], [-9.71, 5.176, -7.403], [-6.478, 3.236, -7.434], [-1.621, 0.601, -6.54], [-8.1, 0.621, -6.538], [-4.856, 0.621, -6.538], [-1.62, 2.583, -6.546], [-8.113, 2.6, -6.521], [-4.844, 2.6, -6.52], [-4.859, 0.002, -4.643], [-4.855, 3.25, -4.68], [-1.62, -0.006, -4.642], [-1.619, 3.239, -4.7], [-8.096, 0.002, -4.643], [-8.1, 3.25, -4.68], [-6.478, 2.62, -3.74], [-6.478, 0.64, -3.74], [-3.239, 2.62, -3.74], [-3.239, 0.64, -3.74], [0.0, 2.62, -3.74], [0.0, 0.64, -3.74], [-3.239, 0.008, -1.87], [-3.239, 3.253, -1.87], [0.0, 0.008, -1.87], [0.0, 3.253, -1.87], [-6.478, 0.008, -1.87], [-6.478, 3.253, -1.87], [-4.858, 2.62, -0.935], [-4.858, 0.64, -0.935], [-1.619, 2.62, -0.935], [-1.619, 0.64, -0.935], [-8.097, 2.62, -0.935], [-8.097, 0.64, -0.935], [-1.619, 0.008, 0.935], [-1.619, 3.253, 0.935], [-8.097, 0.008, 0.935], [-8.097, 3.253, 0.935], [-4.858, 0.008, 0.935], [-4.858, 3.253, 0.935], [-3.239, 2.62, 1.87], [-3.239, 0.64, 1.87], [0.0, 2.62, 1.87], [0.0, 0.64, 1.87], [-6.478, 2.62, 1.87], [-6.478, 0.64, 1.87], [0.0, 0.008, 3.74], [0.0, 3.253, 3.74], [-6.478, 0.008, 3.74], [-6.478, 3.253, 3.74], [-3.239, 0.008, 3.74], [-3.239, 3.253, 3.74], [-1.615, 2.621, 4.649], [-1.615, 0.635, 4.724], [-8.092, 2.621, 4.645], [-8.098, 0.64, 4.695], [-4.869, 2.593, 4.596], [-4.851, 0.62, 4.692], [-4.948, 5.17, 6.506], [-1.486, 5.202, 6.544], [-8.073, 5.234, 6.54], [-4.937, 3.205, 6.467], [-8.11, 3.262, 6.531], [-1.61, 3.218, 6.604], [-3.307, 2.576, 7.316], [-3.207, 0.551, 7.463], [-9.67, 2.616, 7.465], [-6.475, 0.637, 7.515], [-6.517, 2.626, 7.495], [-9.657, 0.64, 7.582], [-3.847, 3.476, 8.99], [-6.703, 3.312, 9.337], [-3.272, 0.005, 9.377], [-6.68, 0.189, 9.436], [-9.453, 3.357, 9.42], [-9.196, 0.38, 9.489], [-1.816, 1.329, 9.68], [-4.782, 0.874, 9.848], [-5.094, 2.79, 10.444], [-1.138, 2.818, 10.586], [-2.255, 4.286, 10.805], [-7.874, 3.337, 11.023], [-7.909, 0.735, 11.834], [-5.5, 4.599, 12.61], [-5.563, 2.006, 12.812], [-0.419, 4.64, 12.881], [-0.388, 2.028, 12.966], [-3.024, 4.63, 14.13], [-2.99, 2.019, 14.016], [-7.741, 4.564, 14.325], [-7.804, 1.961, 14.447], [-5.337, 3.296, 15.453], [-0.573, 3.312, 15.518], [-5.329, 0.69, 15.423], [-0.593, 0.707, 15.522], [-2.96, 4.613, 16.889], [-7.834, 4.636, 17.016], [-2.965, 1.998, 16.783], [-7.842, 2.021, 17.116], [-5.378, 4.611, 18.206], [-0.558, 4.619, 18.25], [-5.34, 1.997, 18.168], [-0.608, 2.005, 18.216], [-7.834, 3.343, 19.662], [-2.977, 3.269, 19.495], [-7.835, 0.723, 19.743], [-2.977, 0.712, 19.573]]}, "structure_relaxed_in_r2scan": {"lattice_angstrom": [[0.0, 5.226, 0.0], [-9.716, 0.0, 0.0], [-1.335, 0.841, 36.871]], "species": ["Au", "Au", "Au", "Au", "Au", "Au", "Au", "Au", "Nb", "Nb", "O", "O", "Zn", "Zn", "Zn", "O", "O", "O", "O", "O", "Zn", "Zn", "Zn", "O", "O", "O", "Zn", "Zn", "Zn", "O", "O", "Zn", "Zn", "Zn", "O", "O", "O", "O", "Zn", "Zn", "Zn", "Zn", "O", "Zn", "O", "Zn", "O", "Zn", "O", "Zn", "O", "Zn", "O", "Zn", "O", "Zn", "O", "Zn", "O", "Zn", "O", "Zn", "O", "Zn", "O", "Zn", "O", "Zn", "O", "Zn", "O", "Zn", "O", "Zn", "O", "Zn", "O", "Zn", "O", "Zn", "O", "Zn", "O", "Zn", "O", "Zn", "O", "Zn", "O", "Zn", "Zn", "Zn", "O", "O", "O", "Zn", "O", "Zn", "O", "Zn", "O", "O", "O", "Nb", "Zn", "O", "Zn", "O", "O", "Zn", "Nb", "O", "Nb", "Nb", "Au", "Au", "Au", "Au", "Au", "Au", "Au", "Au", "Nb", "Nb", "Nb", "Nb", "Au", "Au", "Au", "Au", "Au", "Au", "Au", "Au", "Nb", "Nb", "Nb", "Nb"], "cartesian_positions_angstrom": [[-9.024, 1.199, -15.936], [-3.942, 1.191, -15.963], [-4.25, 3.788, -15.919], [-8.697, 3.795, -15.902], [-1.618, 3.676, -14.946], [-6.477, 1.221, -14.688], [-1.627, 1.067, -14.339], [-6.476, 3.842, -14.105], [-3.967, 5.166, -13.434], [-8.996, 5.165, -13.425], [-3.32, 3.706, -12.535], [-9.644, 3.705, -12.53], [-1.625, 2.545, -12.273], [-7.79, 2.793, -12.165], [-5.167, 2.791, -12.165], [-4.568, 0.931, -11.967], [-8.389, 0.932, -11.963], [-1.622, 3.098, -10.343], [-8.052, 3.268, -10.234], [-4.906, 3.267, -10.234], [-4.862, 5.22, -10.215], [-8.095, 5.22, -10.211], [-1.621, 5.003, -10.067], [-6.478, 0.64, -9.327], [-0.038, 0.577, -9.333], [-3.204, 0.576, -9.334], [-9.685, 2.556, -9.394], [-3.274, 2.556, -9.392], [-6.479, 2.618, -9.268], [-0.006, 3.21, -7.52], [-3.235, 3.21, -7.519], [-6.478, 5.217, -7.441], [-3.243, 5.187, -7.43], [-9.714, 5.187, -7.43], [-6.478, 3.244, -7.42], [-1.62, 0.609, -6.537], [-8.104, 0.626, -6.541], [-4.852, 0.626, -6.54], [-1.62, 2.59, -6.554], [-8.117, 2.606, -6.528], [-4.84, 2.606, -6.528], [-4.858, 0.003, -4.655], [-4.854, 3.25, -4.674], [-1.619, -0.005, -4.653], [-1.62, 3.24, -4.694], [-8.097, 0.003, -4.655], [-8.101, 3.25, -4.674], [-6.478, 2.62, -3.74], [-6.478, 0.64, -3.74], [-3.239, 2.62, -3.74], [-3.239, 0.64, -3.74], [0.0, 2.62, -3.74], [0.0, 0.64, -3.74], [-3.239, 0.008, -1.87], [-3.239, 3.253, -1.87], [0.0, 0.008, -1.87], [0.0, 3.253, -1.87], [-6.478, 0.008, -1.87], [-6.478, 3.253, -1.87], [-4.858, 2.62, -0.935], [-4.858, 0.64, -0.935], [-1.619, 2.62, -0.935], [-1.619, 0.64, -0.935], [-8.097, 2.62, -0.935], [-8.097, 0.64, -0.935], [-1.619, 0.008, 0.935], [-1.619, 3.253, 0.935], [-8.097, 0.008, 0.935], [-8.097, 3.253, 0.935], [-4.858, 0.008, 0.935], [-4.858, 3.253, 0.935], [-3.239, 2.62, 1.87], [-3.239, 0.64, 1.87], [0.0, 2.62, 1.87], [0.0, 0.64, 1.87], [-6.478, 2.62, 1.87], [-6.478, 0.64, 1.87], [0.0, 0.008, 3.74], [0.0, 3.253, 3.74], [-6.478, 0.008, 3.74], [-6.478, 3.253, 3.74], [-3.239, 0.008, 3.74], [-3.239, 3.253, 3.74], [-1.613, 2.625, 4.665], [-1.614, 0.638, 4.717], [-8.092, 2.623, 4.668], [-8.097, 0.639, 4.697], [-4.871, 2.59, 4.607], [-4.853, 0.617, 4.693], [-4.961, 5.17, 6.514], [-1.485, 5.211, 6.544], [-8.082, 5.238, 6.556], [-4.961, 3.204, 6.468], [-8.116, 3.262, 6.546], [-1.622, 3.228, 6.608], [-3.321, 2.6, 7.328], [-3.211, 0.575, 7.449], [-9.679, 2.621, 7.502], [-6.483, 0.637, 7.536], [-6.526, 2.627, 7.545], [-9.666, 0.647, 7.594], [-3.919, 3.541, 8.961], [-6.74, 3.308, 9.376], [-3.288, 0.049, 9.365], [-6.667, 0.168, 9.464], [-9.556, 3.426, 9.392], [-9.235, 0.324, 9.518], [-1.846, 1.395, 9.676], [-4.778, 0.934, 9.851], [-5.085, 2.84, 10.488], [-1.151, 2.864, 10.616], [-2.298, 4.308, 10.778], [-7.768, 3.396, 11.15], [-7.907, 0.726, 11.84], [-5.422, 4.601, 12.586], [-5.53, 2.008, 12.845], [-0.427, 4.619, 12.88], [-0.404, 2.014, 12.948], [-3.005, 4.614, 14.128], [-2.99, 2.007, 14.02], [-7.702, 4.523, 14.217], [-7.806, 1.932, 14.425], [-5.33, 3.28, 15.496], [-0.552, 3.296, 15.534], [-5.304, 0.689, 15.442], [-0.574, 0.696, 15.525], [-2.941, 4.599, 16.894], [-7.81, 4.629, 16.911], [-2.944, 1.986, 16.78], [-7.83, 2.018, 17.088], [-5.386, 4.597, 18.205], [-0.509, 4.604, 18.232], [-5.323, 1.985, 18.165], [-0.594, 1.992, 18.21], [-7.808, 3.341, 19.625], [-2.963, 3.237, 19.494], [-7.811, 0.71, 19.649], [-2.961, 0.711, 19.542]]}}], "notes_on_the_results": {"notes": ["in cell 2 one or more of the contact's atoms have at least four O neighbours, as in their oxide, which the mixed layer's thickness can miss; the barrier is that of this reacted interface", "at electron barriers under 0.37 eV the Fermi level is inside r²SCAN's own conduction band, whose electrons may hold the barrier up", "a negative interface energy may mean that the two crystals gain by reacting, or may come from where a free chemical potential was put in its range. The barrier is that of the arrangements found, and another search could give a different one", "the search could add or remove atoms at the chemical potentials given, as if from a reservoir, and the interface energy includes what that gained; had the two crystals been their only source, with pure elements left over, the same cells would give 0.97 J/m², or less if those elements reacted in turn"]}, "run_times": ["structure search with the learned potential PET-MAD, 2 runs (138 to 139 atoms): 437 to 444 s each on 16 vCPUs (Intel Xeon).", "r²SCAN relaxation in our DFT code, 2 runs (138 to 139 atoms): 211 to 225 s each on 16 vCPUs (AMD EPYC, Intel Xeon).", "r²SCAN single point in our DFT code (139 atoms): 1,124 s on 16 vCPUs (Intel Xeon).", "r²SCAN single point in our DFT code (138 atoms): 183 s on 16 vCPUs (AMD EPYC)."]}